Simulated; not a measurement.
{"formula": "C19H12ClN3O", "space_group": "P-1", "property": "orbital make-up of the electronic states", "method": {"name": "r²SCAN+rVV10, with Löwdin's projections of the states", "program": "our DFT code", "known_error": "In our tests on 61 crystals, our DFT code and VASP agreed within 0.05 eV on a centre and 1 point on a share nine times in ten, but another choice of orbitals often changes a share by 10 to 60% of itself, and typically moves a centre by 0.1 eV, or by 0.3 for an early metal's d and 0.7 for a metal's p."}, "notes": ["Our DFT code projects the states on free atoms' orbitals, made orthogonal by Löwdin's method, and our own script averages over energy, so counts and shares are approximate.", "A shell's centre is the mean energy of the middle 80% of its filled states, over all its element's atoms, and its marks are the means around their 10% and 90% points. Its count includes its share of the bonds, so a formally empty shell has one too.", "Energies are from the valence-band top, and states are counted down to −12 eV. A shell may have gaps between its marks, so its centre is a mean and needn't be a level. Weight in a distant band can pull a mark far out, and the centre too.", "The shares of the highest filled and the lowest empty state are means over any states that are degenerate with them. Those within 0.3 eV can differ, since a flatter band nearby can outweigh that state.", "The rest of the states lies in shells that aren't named, such as most elements' outer s, or in no orbital, as between the atoms.", "The remaining notes are on the crystal's structure and ground state.", "In a crystal of molecules, the gap in r²SCAN+rVV10 was typically 35 to 45% narrower than by G₀W₀ in our tests."], "caution": "Some of these results are doubtful; see the notes after them.", "values": {"filled_shells": {"C 2p": {"electrons_per_atom": 2.7, "centre_eV": -5.26, "lower_mark_eV": -9.9, "upper_mark_eV": -1.2}, "H 1s": {"electrons_per_atom": 0.7, "centre_eV": -6.38, "lower_mark_eV": -10.3, "upper_mark_eV": -3.3}, "O 2p": {"electrons_per_atom": 4.6, "centre_eV": -3.96, "lower_mark_eV": -7.1, "upper_mark_eV": -1.1}, "N 2p": {"electrons_per_atom": 3.3, "centre_eV": -4.41, "lower_mark_eV": -9.6, "upper_mark_eV": -1.1}, "Cl 3p": {"electrons_per_atom": 5.1, "centre_eV": -3.66, "lower_mark_eV": -7.0, "upper_mark_eV": -2.0}}, "shares_within_0.3_eV_of_the_valence_band_top_percent": {"C 2p": 75, "N 2p": 20, "Cl 3p": 3, "O 2p": 2, "the rest": 1}, "shares_within_0.3_eV_of_the_conduction_band_bottom_percent": {"C 2p": 78, "O 2p": 15, "N 2p": 3, "the rest": 3}, "shares_of_the_highest_filled_state_percent": {"C 2p": 76, "N 2p": 17, "Cl 3p": 5, "O 2p": 2, "the rest": 1}, "shares_of_the_lowest_empty_state_percent": {"C 2p": 79, "O 2p": 15, "N 2p": 2, "H 1s": 1, "the rest": 4}}, "structure": {"cell": {"a": 5.936, "b": 11.297, "c": 11.077, "alpha": 95.2, "beta": 102.02, "gamma": 100.78}, "sites": [["C", "2i", 0.006, 0.2586, 0.1003], ["C", "2i", 0.0251, 0.6408, 0.5985], ["C", "2i", 0.0548, 0.6293, 0.9202], ["C", "2i", 0.1576, 0.8488, 0.9547], ["C", "2i", 0.1724, 0.5767, 0.665], ["C", "2i", 0.2389, 0.8052, 0.3259], ["C", "2i", 0.2347, 0.253, 0.1797], ["C", "2i", 0.2479, 0.9232, 0.3008], ["C", "2i", 0.2694, 0.6247, 0.9944], ["C", "2i", 0.3748, 0.844, 0.028], ["C", "2i", 0.3299, 0.0285, 0.6239], ["C", "2i", 0.3358, 0.147, 0.5972], ["C", "2i", 0.3477, 0.7706, 0.6728], ["C", "2i", 0.3393, 0.2726, 0.8737], ["C", "2i", 0.432, 0.7321, 0.0492], ["C", "2i", 0.4158, 0.3537, 0.2137], ["C", "2i", 0.4486, 0.7714, 0.3758], ["C", "2i", 0.457, 0.1297, 0.2878], ["C", "2i", 0.4625, 0.0077, 0.3234], ["H", "2i", 0.0629, 0.4552, 0.1256], ["H", "2i", 0.1108, 0.9351, 0.9386], ["H", "2i", 0.0734, 0.7394, 0.306], ["H", "2i", 0.0882, 0.9529, 0.2621], ["H", "2i", 0.1508, 0.484, 0.6841], ["H", "2i", 0.1544, 0.3938, 0.4528], ["H", "2i", 0.1633, 0.9636, 0.604], ["H", "2i", 0.1752, 0.1748, 0.5552], ["H", "2i", 0.2143, 0.1837, 0.8444], ["H", "2i", 0.3177, 0.5379, 0.0059], ["H", "2i", 0.4134, 0.4427, 0.1857], ["H", "2i", 0.5004, 0.9274, 0.0712], ["O", "2i", 0.2821, 0.3656, 0.8421], ["N", "2i", 0.1314, 0.759, 0.6032], ["N", "2i", 0.2586, 0.1436, 0.2158], ["N", "2i", 0.379, 0.6591, 0.7126], ["Cl", "2i", 0.4358, 0.6213, 0.4036]], "relaxed_in": "r²SCAN+rVV10", "starting_structure": "a measured one from the Crystallography Open Database"}, "ground_state": {"method": "r²SCAN+rVV10", "program": "our DFT code", "energy_above_hull_meV_per_atom": 273, "magnetic_order": "none"}, "notes_on_the_results": {"notes": ["What a shell has below the lowest energy that is counted, as in the 2s bands of N, O and F, is left out, so its count can be short. That limit may run through a band here, so the marks and centres of H 1s may depend on it.", "The remaining notes are on the crystal's structure and ground state.", "Its volume ends 6% smaller and its cell's c ends 12% shorter than in the measured structure from which it began. The calculation leaves out thermal and zero-point expansion."]}, "run_times": {"this_property": ["Our DFT code, r²SCAN+rVV10 single point with density of states (72 atoms, 45 k-points, 300-point k-mesh for the density of states): 6.7 min on 16 vCPUs (Intel Xeon)."]}}